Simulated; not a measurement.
{"formula": "Nb3Si", "space_group": "I-4", "property": "electron–phonon coupling and superconductivity", "method": {"name": "An attempt at harmonic phonons and their coupling to the electrons by linear response in r²SCAN, without spin–orbit coupling, and then at the isotropic Eliashberg equations, with an assumed μ* of 0.13, the conventional value (arXiv:cond-mat/9604124), which we take at the phonons' root mean square energy", "program": "dft"}, "notes": ["The DFT code relaxed the crystal again in r²SCAN, where its volume is the same. Linear response gave its harmonic phonons and their coupling to the electrons, on a mesh that stands for a supercell 15 Å wide. The electrons' smearing of 0.4 eV, with which the phonons were calculated, can hide a weak charge-density wave. For the sums over the Fermi surface, the phonons and their coupling were interpolated onto a much denser mesh."], "caution": "Some of these results are doubtful; see the notes after them.", "values": {"electron_phonon_coupling_lambda": null, "superconducting_temperature_K": null}, "structure": {"cell": {"a": 10.292, "c": 5.147}, "sites": [["Nb", "8g", 0.014, 0.143, 0.2356], ["Nb", "8g", 0.0822, 0.5968, 0.0124], ["Nb", "8g", 0.1926, 0.7165, 0.4961], ["Si", "8g", 0.0263, 0.2086, 0.7323]], "relaxed_in": "r²SCAN", "starting_structure": "a calculated one from the Materials Project"}, "ground_state": {"method": "r²SCAN", "program": "dft", "energy_above_hull_meV_per_atom": 47, "magnetic_order": "none"}, "notes_on_the_results": {"notes": ["No value is given. Its Fermi surface has features that are too fine for the mesh. No larger mesh was tried, by our limits on a calculation's memory and time.", "The run's numbers follow all the same. They may be far off.", "Coupling: λ = 0.44, with 0.51 states per eV per atom at r²SCAN's Fermi level. The density of states is averaged over much less than 0.1 eV, and a mean over that range differs from it. The phonons that couple have a logarithmic mean of 15.8 meV and a root mean square of 19.2 meV, so λ⟨ω²⟩ = 161 meV². That product goes inversely as the mass of the atoms that move, so it weighs light atoms most, and compares the strength of scattering only between crystals of like masses. The highest phonon is 50.0 meV.", "Phonons under 16.7 meV give half of λ. By wavevector, the 38% of the zone that couples most strongly gives half. The three lowest of the 48 branches give 20%. By the atoms that move, Nb gives 0.40 and Si gives 0.04.", "Transition: the isotropic Eliashberg equations give 0.55 K with an assumed repulsion of μ* = 0.13 at the phonons' root mean square energy, 1.1 K with 0.10 and 0.22 K with 0.16. McMillan's formula gives 0.63 K, and Allen and Dynes's 0.64 K.", "The anisotropic equations, which let the gap vary over the Fermi surface as it can in a clean crystal, and follow the density of states away from the Fermi level, give 0.38 K. At a quarter of that temperature, the middle 90% of the states at the Fermi level have gaps of 0.047 to 0.065 meV, a spread of 32% of their mean. With a transition under 1 K, that spread is unsure, and isn't among the values.", "The coupling makes the electrons 1 + λ = 1.44 times as heavy, and with that their heat capacity over the temperature is γ = 6.98 mJ/(mol K²) per formula unit. The bands alone give a plasma energy of E = 1.5 eV and a Fermi speed of v = 0.17 × 10⁶ m/s, in the mean over directions. Without defects, the London penetration depth is then ħc√(1 + λ)/E = 157 nm. Mitrović's fit gives a superconducting gap of Δ = 0.0832 meV for the isotropic transition, and so a coherence length of ħv/(πΔ(1 + λ)) = 296 nm.", "With an eighth of the points on the mesh for the Fermi surface, λ comes out within 1%, and the transition within 0.1 K. The density of states on the mesh for the Fermi surface is 10% below the converged one, so λ is probably about as much too low. The figure that is given for the states at the Fermi level is the converged one, and not the mesh's. The phonons' own mesh wasn't refined. The phonons were calculated directly at none of the wavevectors that would double the primitive cell, so an instability there could be missed.", "The remaining notes are on the crystal's structure and ground state.", "Another structure of this formula, a measured one (COD 2106741) in space group P4_2/n, lies 36 meV per atom below the crystal."], "on_the_method": {"known_error": "In our tests on 39 superconductors it gave 0.3 to 5.5 times the measured transition temperature, and typically 1.3 times, on 20 its λ was typically 1.5 times the value inferred from experiment, and a few metals that hardly superconduct, or don't, got transitions of up to 12 K. Those runs had passed the checks that this one failed."}}, "run_times": {"this_property": ["r²SCAN single point (16 atoms, 45 k-points): 11 s on 4 vCPUs (AMD EPYC).", "r²SCAN single point (16 atoms, 320 k-points): 13 s on 16 vCPUs (AMD EPYC).", "r²SCAN relaxation (16 atoms, 160 k-points, 3 steps): 15 s on 16 vCPUs (AMD EPYC).", "r²SCAN DFPT electron–phonon coupling with its ground state, Boltzmann resistivity and Eliashberg equations (16 atoms, 6×6×6 k-mesh, 3×3×3 q-mesh, 16×16×16 fine k- and q-mesh): 36 min on 60 vCPUs (AMD EPYC).", "Together these used 36 vCPU-hours."]}}